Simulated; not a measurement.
{"formula": "Nb4WMn5", "space_group": "P4/mmm", "property": "optical response and colour of a metal", "method": {"name": "r²SCAN", "program": "dft", "known_error": "In our tests on 21 metals, its reflectance near 633 nm missed the measured one by 4 percentage points in the median, but by 19 to 28 in copper, TiN and AuAl₂, and in an earlier test by 38 in VN."}, "notes": ["The spectrum is that of independent particles, without local fields or spin–orbit coupling. The free electrons' damping isn't calculated, but taken as 0.1 eV. The transitions between bands are smeared by 0.1 eV, and their lifetimes, which would smooth peaks and dips, are left out.", "A reflectance is a flat surface's at normal incidence, and the colour is that of its mirror reflection in daylight. They and ε are means over polarisations. The film is free-standing and has that mean ε, and the sunlight is AM1.5G. The sphere is far smaller than the wavelength, and a value for a range is a mean over photon energy.", "The lowest plasmon is taken as the first energy at which ε₁ rises through zero with an ε₂ under 2, or under 5 if that zero is sharp. The strongest peak of energy loss can lie far higher. Over 8 eV ε₁ often grazes zero, so the plasmon can be many eV wide, and another zero could have counted. Its energy hasn't been tested against measurement."], "values": {"unscreened_plasma_energy_of_free_electrons_eV": 4.54, "least_unscreened_plasma_energy_over_polarisations_eV": 3.85, "polarisation_of_plasmon_and_onset": "across c", "lowest_plasmon_eV": 11.25, "interband_onset_eV": null, "reflectance_percent": {"450 nm": 61, "550 nm": 62, "633 nm": 65, "650 nm": 64}, "permittivity_at_633_nm": {"ε1": 11, "ε2": 50}, "interband_ε2": {"0.5 eV": 21, "0.75 eV": 18, "1 eV": 24, "1.25 eV": 28, "1.5 eV": 36, "2 eV": 47, "3 eV": 28, "5 eV": 19}, "colour_CIELAB": {"L*": 83, "a*": 1, "b*": 2, "C*": 2}, "sunlight_absorbed_by_an_opaque_piece_percent": 40, "daylight_through_a_10_nm_film_percent": 10, "width_of_hyperbolic_range_eV": 0.0, "absorption_of_a_small_sphere_in_water_um2_per_um3": {"400 to 700 nm": 7.3, "700 to 1350 nm": 2.4}, "mean_interband_ε2_from_800_to_2500_nm": 25}, "structure": {"cell": {"a": 3.033, "c": 15.207}, "sites": [["Nb", "2g", 0, 0, 0.1993], ["Nb", "2g", 0, 0, 0.3997], ["W", "1a", 0, 0, 0], ["Mn", "1d", 0.5, 0.5, 0.5], ["Mn", "2h", 0.5, 0.5, 0.0953], ["Mn", "2h", 0.5, 0.5, 0.2977]], "relaxed_in": "r²SCAN", "starting_structure": "a calculated one from the Alexandria database"}, "ground_state": {"method": "r²SCAN", "program": "dft", "energy_above_hull_meV_per_atom": 128, "magnetic_order": "none"}, "notes_on_the_results": {"notes": ["The free electrons' plasma energy is 4.54 eV (4.9 across c and 3.9 along c). The plasmon is given for light polarised across c, where the crystal conducts best. That polarisation's ε₁ first rises through zero at 0.72 eV, but with an ε₂ of 22 that is too damped to count as a plasmon. The lowest zero that is sharp, or has little loss, is the plasmon at 11.25 eV.", "Up to 8 eV, the mean ε₂ of the transitions between bands has a local peak of 50 at 1.9 eV. For light polarised across c, the ε₂ of the transitions between bands is already over 1 at 0.3 eV, the lowest energy that is looked at, so no onset is given. A clear window, in which it stays under 1 just above the plasmon, is looked for only where the plasmon lies under 5 eV.", "The absorption of a small sphere of it in water has no strong, clear peak between 0.5 and 5 eV, but rises to 24 μm² per μm³ by 5 eV. The sphere's plasmon needs ε₁ near −3.5 and a small ε₂.", "From 2.59 eV to 2.64 eV, ε₁ is negative for one polarisation and positive for another. But to count as hyperbolic it has to be larger in size than ε₂ in both, and no such range is 0.05 eV wide. Within that stretch it comes nearest at 2.63 eV, where ε is −0.28 + 32i across c and 0.35 + 33i along c."]}, "run_times": {"this_property": ["r²SCAN single point with independent-particle optics (10 atoms, 392 k-points, 167 bands, k·p interpolation between the k-points): 1.9 min on 4 vCPUs (AMD EPYC)."]}}